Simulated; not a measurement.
{"formula": "Au7GaGe2", "space_group": "Cmmm", "property": "optical response and colour of a metal", "method": {"name": "r²SCAN", "program": "dft", "known_error": "In our tests on 21 metals, its reflectance near 633 nm missed the measured one by 4 percentage points in the median, but by 19 to 28 in copper, TiN and AuAl₂, and in an earlier test by 38 in VN."}, "notes": ["The spectrum is that of independent particles, without local fields or spin–orbit coupling. The free electrons' damping isn't calculated, but taken as 0.1 eV. The transitions between bands are smeared by 0.1 eV, and their lifetimes, which would smooth peaks and dips, are left out.", "A reflectance is a flat surface's at normal incidence, and the colour is that of its mirror reflection in daylight. They and ε are means over polarisations. The film is free-standing and has that mean ε, and the sunlight is AM1.5G. The sphere is far smaller than the wavelength, and a value for a range is a mean over photon energy.", "r²SCAN puts the filled d bands of Au too high, so any transitions from them begin too low, in a true metal by some tenths of an eV.", "The lowest plasmon is taken as the first energy at which ε₁ rises through zero with an ε₂ under 2, or under 5 if that zero is sharp. The strongest peak of energy loss can lie far higher. Over 8 eV ε₁ often grazes zero, so the plasmon can be many eV wide, and another zero could have counted. Its energy hasn't been tested against measurement."], "values": {"unscreened_plasma_energy_of_free_electrons_eV": 4.73, "least_unscreened_plasma_energy_over_polarisations_eV": 4.25, "polarisation_of_plasmon_and_onset": "along c", "lowest_plasmon_eV": 10.47, "interband_onset_eV": null, "reflectance_percent": {"450 nm": 59, "550 nm": 63, "633 nm": 64, "650 nm": 65}, "permittivity_at_633_nm": {"ε1": -8.0, "ε2": 24}, "interband_ε2": {"0.5 eV": 52, "0.75 eV": 37, "1 eV": 43, "1.25 eV": 26, "1.5 eV": 32, "2 eV": 23, "3 eV": 12, "5 eV": 5.9}, "plasmonic_quality_−ε1/ε2_at_633_nm": 0.33, "colour_CIELAB": {"L*": 83, "a*": -1, "b*": 4, "C*": 4}, "sunlight_absorbed_by_an_opaque_piece_percent": 36, "daylight_through_a_10_nm_film_percent": 20, "width_of_hyperbolic_range_eV": 0.0, "absorption_of_a_small_sphere_in_water_um2_per_um3": {"400 to 700 nm": 16, "700 to 1350 nm": 4.2}, "mean_interband_ε2_from_800_to_2500_nm": 36}, "structure": {"cell": {"a": 7.374, "b": 16.217, "c": 3.263}, "sites": [["Au", "2a", 0, 0, 0], ["Au", "4j", 0, 0.2775, 0.5], ["Au", "8p", 0.1873, 0.3992, 0], ["Ga", "2c", 0.5, 0, 0.5], ["Ge", "4i", 0, 0.1623, 0]], "relaxed_in": "r²SCAN", "starting_structure": "a calculated one from the Alexandria database"}, "ground_state": {"method": "r²SCAN", "program": "dft", "energy_above_hull_meV_per_atom": 61, "magnetic_order": "none"}, "notes_on_the_results": {"notes": ["The free electrons' plasma energy is 4.73 eV (4.3 along a, 4.2 along b and 5.6 along c). The plasmon is given for light polarised along c, where the crystal conducts best. With the transitions between bands, the lowest plasmon lies at 10.47 eV, where that polarisation's ε₁ rises through zero and ε₂, with the free electrons' part, is 1.8.", "For light polarised along c, the ε₂ of the transitions between bands is already over 1 at 0.3 eV, the lowest energy that is looked at, so no onset is given. A clear window, in which it stays under 1 just above the plasmon, is looked for only where the plasmon lies under 5 eV.", "At 633 nm, by axis, ε is 0.94 + 27i along a, −15 + 27i along b and −9.5 + 18i along c. Depending on the polarisation, it reflects 58% along a, 70% along b and 64% along c, a contrast of 12 points.", "The absorption of a small sphere of it in water has no strong, clear peak between 0.5 and 5 eV, but rises to 80 μm² per μm³ by 5 eV. The sphere's plasmon needs ε₁ near −3.5 and a small ε₂.", "From 1.21 eV to 2.06 eV, ε₁ is negative for one polarisation and positive for another, and that is the widest of several such stretches. But to count as hyperbolic it has to be larger in size than ε₂ in both, and no such range is 0.05 eV wide. Within that stretch it comes nearest at 1.27 eV, where ε is 6.6 + 17i along a, −9.2 + 42i along b and −8.6 + 23i along c."]}, "run_times": {"this_property": ["r²SCAN single point with independent-particle optics (10 atoms, 320 k-points, 160-point k-mesh for the optics, 145 bands, k·p interpolation between the k-points): 2.1 min on 4 vCPUs (AMD EPYC)."]}}